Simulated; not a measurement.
{"formula": "CsGdMnTe3", "space_group": "Cmcm", "property": "effective masses", "method": {"name": "r²SCAN+rVV10 without spin–orbit coupling or phonons, as the bare bands' conductivity masses, averaged over each edge's carriers at 300 K", "program": "The DFT code and BoltzTraP2 26.3.1"}, "notes": ["A carrier's mass is the harmonic mean over directions.", "The distance to the next band is the least at one k-point, among the states within 0.1 eV of the edge.", "The masses are averaged over magnetic domains.", "Spin–orbit coupling on its heavy atoms can change the masses markedly.", "The moments are held in their order, which a real crystal may have lost at 300 K. Another order, even of nearly the same energy, can halve or double a heavy mass.", "The remaining notes are on the crystal's structure and ground state.", "Without a U, the gap in r²SCAN+rVV10 of a compound with moments on an open d shell can be several times too narrow.", "With spin–orbit coupling a gap in r²SCAN+rVV10 is usually too narrow, so it needn't be nearer the real one than the gap without.", "r²SCAN+rVV10 can choose the wrong magnetic order, or give one to a crystal that really has none."], "caution": "Some of these results are doubtful; see the notes after them.", "structure": {"cell": {"a": 4.459, "b": 16.682, "c": 11.789}, "sites": [["Cs", "4c", 0, 0.2568, 0.25], ["Gd", "4a", 0, 0, 0], ["Mn", "4c", 0, 0.5399, 0.25], ["Te", "4c", 0, 0.942, 0.25], ["Te", "8f", 0, 0.3754, 0.5555]], "relaxed_in": "r²SCAN+rVV10", "starting_structure": "a calculated one from the Open Quantum Materials Database"}, "values": {"electron_mass_mₑ": 3.5, "electron_masses_by_direction_mₑ": {"along c": 2.3, "along a": 2.6, "along b": 22}, "electron_density_of_states_mass_mₑ": 4.8, "effective_density_of_conduction_states_at_300_K_per_cm3": 2.6e+20, "distance_to_the_next_conduction_band_of_its_spin_eV": 0.01, "hole_mass_mₑ": 1.1, "hole_masses_by_direction_mₑ": {"along a": 0.48, "along b": 2.4, "along c": 3.2}, "hole_density_of_states_mass_mₑ": 1.5, "effective_density_of_valence_states_at_300_K_per_cm3": 4.5e+19, "distance_to_the_next_valence_band_of_its_spin_eV": 0.0}, "ground_state": {"method": "r²SCAN+rVV10", "program": "dft", "energy_above_hull_meV_per_atom": 0, "magnetic_order": "antiferromagnetic"}, "notes_on_the_results": {"notes": ["The magnetic cell is twice as large as the crystal's primitive cell. That folds the bands, so the next band can be the same one, brought from another wavevector.", "The remaining notes are on the crystal's structure and ground state.", "In its magnetic order, a distortion shifts atoms by up to 0.01 Å, which is averaged out in the structure that is given.", "The ground state's band edges weren't searched for again with spin–orbit coupling, so its gap with that may be too wide."], "on_the_method": {"known_error": "We have no test on magnets or on bands as narrow as its electrons', whose masses depend strongly on the functional, and whose real carriers often hop as small polarons."}}, "run_times": {"this_property": ["r²SCAN+rVV10 single point with band energies, 6 runs (24 atoms, 48 k-points, spin-polarised): from 2.2 min (bands at 24 k-points) to 15 min (bands at 320 k-points) on 16 vCPUs (Intel Xeon), summing to 67 min.", "BoltzTraP2, band interpolation and Boltzmann transport (24 atoms, 48 bands, 672 irreducible k-points): 21 s on 4 vCPUs (Intel Xeon).", "Together these used 18 vCPU-hours."]}}